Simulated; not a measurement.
{"formula": "K3Au3Sb2", "space_group": "R-3m", "property": "point defect", "of": {"defect": "Au vacancy"}, "method": {"name": "HSE06 supercell at one k-point, with the atoms held where r²SCAN+rVV10 left them after a search in PBEsol, and corrected for its size", "program": "VASP 6.6.1, with our DFT code for the band gap and the permittivities, and pydefect 0.10.1 for the correction"}, "notes": ["Charges from +3 to −1 were calculated, in a supercell of 48 atoms whose images lie 11.8 Å apart. There, at one mean-value k-point, away from Γ, VASP relaxed 13 defect structures with PBEsol, and then, with r²SCAN+rVV10, the best at each charge that the defect held. A relaxation stops, often at its first step in the second functional, once it is predicted to gain under 4 meV more in the first or 8 meV in the second, and that gain is counted. One that runs out of steps may have up to 50 meV left. The size correction (after Kumagai and Oba) uses a static permittivity of 14.5 to 17.2 by axis.", "Only the nearest neighbours are listed, so longer bonds may be left out.", "The remaining notes are on the crystal's structure and ground state.", "Without spin–orbit coupling, a narrow gap in r²SCAN+rVV10 of a compound of Sb, Te, Hg or Tl can be too wide as well as too narrow.", "With spin–orbit coupling a gap in r²SCAN+rVV10 is usually too narrow, so it needn't be nearer the real one than the gap without."], "structure": {"cell": {"a": 6.154, "c": 21.542}, "sites": [["K", "3a", 0, 0, 0], ["K", "6c", 0, 0, 0.4204], ["Au", "9d", 0.5, 0, 0.5], ["Sb", "6c", 0, 0, 0.2599]], "relaxed_in": "r²SCAN+rVV10", "starting_structure": "a measured one from the Crystallography Open Database"}, "values": {"host_band_gap_eV": 1.39, "stable_charges": [1, -1], "further_charges_may_be_stable": true, "transition_levels": [{"charges": "+1/-1", "above_valence_band_eV": 0.73, "below_conduction_band_eV": 0.66}]}, "ground_state": {"method": "r²SCAN+rVV10", "program": "our DFT code", "energy_above_hull_meV_per_atom": 0, "magnetic_order": "none"}, "notes_on_the_results": {"notes": ["VASP then ran HSE06 on four of the defect's structures and on the perfect cell, with the atoms held. Those are the states that were stable in r²SCAN or might become so, and the hybrid hasn't tested any other charge. The valence-band top is the perfect cell's highest level, moved by r²SCAN's step from its k-point to the true top, and the gap of 1.4 eV is HSE06's by our DFT code. These values leave out spin–orbit coupling, which narrows the ground state's gap by 0.31 eV.", "As the Fermi level rises through the gap, the defect's charge goes from +1 to −1. (+1/−1) lies 0.73 eV above the valence-band top and 0.66 eV below the conduction-band bottom. It takes more than one electron at once, but there the charge 0 lies 0.09 eV higher, so near that a negative U isn't shown.", "Counting from the valence-band top, the study from r²SCAN+rVV10's energies, in the same gap, has (+1/0) at 0.60 eV; (0/−1) at 0.71 eV.", "At a charge of −1, its 2 nearest Sb (at first 2.68 Å away) move about 0.05 Å outwards, and its 4 nearest Au (at first 3.08 Å away) move by under 0.05 Å on average. At a charge of +1, one Sb atom nearby moves 1.2 Å towards the site, and then has 2 Au at 2.62 Å, 1 Sb at 3.06 Å and 2 K at 3.42 Å, while one other Sb atom moves 1.2 Å towards the site."], "on_the_method": {"known_error": "This sort of defect wasn't checked systematically, but donors' levels deeper than 0.1 eV were 0.3 eV from measured ones on average, and anion vacancies' 0.5 eV."}}, "run_times": {"this_property": ["Our DFT code, r²SCAN single point, 2 runs (8 atoms): 7 s (50 k-points) and 10 s (196 k-points) on 4 vCPUs (AMD EPYC).", "Our DFT code, r²SCAN single point with band energies, 2 runs (8 atoms, 50 k-points): 9 s (bands at 26 k-points) and 13 s (bands at 48 k-points) on 4 vCPUs (AMD EPYC).", "Our DFT code, HSE06 single point with band energies (8 atoms, 108 k-points, bands at 2 k-points): 86 s on 16 vCPUs (Intel Xeon).", "Our DFT code, r²SCAN single point with band energies (8 atoms, 108 k-points, bands at 4 k-points): 8 s on 4 vCPUs (Intel Xeon).", "Our DFT code, r²SCAN DFPT Γ-point phonons, permittivity and Born charges with their ground state (8 atoms, 108 k-points, 7×7×7 k-mesh for the density and further k-points of its own for the field's response): 2.6 min on 16 vCPUs (Intel Xeon).", "pydefect, finite-size charge corrections, 17 runs: 2 to 5 s each on 4 vCPUs, summing to 41 s.", "Its runs, timed or not, include those on the perfect crystal, and the semilocal search for the defect's structures."]}}